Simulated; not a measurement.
{"formula": "C15H18N2O2S", "space_group": "P-1", "property": "Bader charges", "method": {"name": "r²SCAN+rVV10, with Bader's analysis of the density", "program": "our DFT code", "known_error": "In our tests on over 100 crystals, our DFT code's and VASP's mean charges of an element differed by 0.01 e in the median, and by about 0.3 e at most, in perchlorates, where our DFT code's match a calculation with all the electrons."}, "notes": ["Sites are numbered by element in the order of the structure's list, and are given only where an element's atoms differ by 0.05 e or more.", "A Bader charge is not an oxidation state: in a salt it's usually smaller, and in an alloy it also counts how the atoms share the space.", "Our own script averages the atoms' charges, and gives any maximum of the density on a bond between two like atoms of a non-metal or metalloid to those atoms.", "The remaining notes are on the crystal's structure and ground state.", "In a crystal of molecules, the gap in r²SCAN+rVV10 was typically 35 to 45% narrower than by G₀W₀ in our tests."], "values": {"mean_charges_e": {"C": 0.23, "H": 0.09, "O": -1.2, "N": -1.3, "S": -0.06}, "charges_of_unlike_sites_e": {"C1": -0.02, "C2": 0.03, "C3": 1.6, "C4": 0.43, "C5": 0.39, "C6": -0.06, "C7": 0.81, "C8": 0.41, "C9": -0.04, "C10": -0.04, "C11": 0.0, "C12": -0.05, "C13": -0.01, "C14": -0.05, "C15": -0.01, "H1": 0.0, "H2": 0.04, "H3": 0.04, "H4": 0.47, "H5": 0.04, "H6": 0.05, "H7": 0.05, "H8": 0.08, "H9": 0.04, "H10": 0.07, "H11": 0.03, "H12": 0.51, "H13": 0.01, "H14": 0.01, "H15": 0.06, "H16": 0.03, "H17": 0.08, "H18": 0.04, "O1": -1.15, "O2": -1.25}, "mean_basin_volumes_Å3": {"C": 9.2, "H": 6.2, "O": 15.2, "N": 13.5, "S": 31.4}}, "structure": {"cell": {"a": 7.245, "b": 9.206, "c": 11.968, "alpha": 73.05, "beta": 88.93, "gamma": 69.37}, "sites": [["C", "2i", 0.011, 0.2736, 0.3283], ["C", "2i", 0.0105, 0.8862, 0.1474], ["C", "2i", 0.1231, 0.9816, 0.1666], ["C", "2i", 0.1313, 0.1885, 0.2465], ["C", "2i", 0.1338, 0.7216, 0.1373], ["C", "2i", 0.1491, 0.6174, 0.3609], ["C", "2i", 0.18, 0.3034, 0.912], ["C", "2i", 0.1889, 0.072, 0.8512], ["C", "2i", 0.2244, 0.5968, 0.2563], ["C", "2i", 0.2354, 0.5015, 0.4679], ["C", "2i", 0.3331, 0.9211, 0.8324], ["C", "2i", 0.3872, 0.4564, 0.2614], ["C", "2i", 0.3987, 0.3616, 0.4735], ["C", "2i", 0.4728, 0.341, 0.3685], ["C", "2i", 0.4898, 0.2368, 0.5891], ["H", "2i", -0.0038, 0.1851, 0.4084], ["H", "2i", 0.0232, 0.7259, 0.3595], ["H", "2i", 0.0845, 0.3464, 0.3524], ["H", "2i", 0.0851, 0.5753, 0.0397], ["H", "2i", 0.1365, 0.6458, 0.714], ["H", "2i", 0.1451, 0.274, 0.1644], ["H", "2i", 0.1762, 0.5203, 0.5485], ["H", "2i", 0.2556, 0.731, 0.0838], ["H", "2i", 0.2801, 0.1073, 0.2861], ["H", "2i", 0.2954, 0.8151, 0.8756], ["H", "2i", 0.3299, 0.9329, 0.7388], ["H", "2i", 0.4244, 0.1446, 0.868], ["H", "2i", 0.3549, 0.8335, 0.4151], ["H", "2i", 0.4123, 0.1509, 0.6155], ["H", "2i", 0.4485, 0.4385, 0.181], ["H", "2i", 0.3982, 0.7659, 0.6289], ["H", "2i", 0.4825, 0.9001, 0.8646], ["H", "2i", 0.482, 0.2934, 0.6583], ["O", "2i", 0.0272, 0.0922, 0.2199], ["O", "2i", 0.2938, 0.9584, 0.1413], ["N", "2i", 0.0117, 0.6654, 0.0762], ["N", "2i", 0.2748, 0.1773, 0.8685], ["S", "2i", 0.3068, 0.4057, 0.9513]], "relaxed_in": "r²SCAN+rVV10", "starting_structure": "a measured one from the Crystallography Open Database"}, "ground_state": {"method": "r²SCAN+rVV10", "program": "our DFT code", "energy_above_hull_meV_per_atom": 153, "magnetic_order": "none"}, "notes_on_the_results": {"notes": ["The basins leave out 5% of the cell, where the density is under 0.001 electrons per bohr³.", "The remaining notes are on the crystal's structure and ground state.", "Its volume ends 7% smaller than in the measured structure from which it began. The calculation leaves out thermal and zero-point expansion."]}, "run_times": {"this_property": ["Our DFT code, r²SCAN+rVV10 single point with Bader charges (76 atoms, 60 k-points): 24 s on 16 vCPUs (AMD EPYC)."]}}